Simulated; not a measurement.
{"formula": "CeIr2B2C", "space_group": "I4/mmm", "property": "magnetic ordering temperature, exchange couplings and magnons", "method": {"name": "r²SCAN linear response, with a classical Monte Carlo", "program": "The DFT code and UppASD 6.0.2"}, "notes": ["The spins are turned slightly, with all the electrons free to relax, and the energy is mapped on E = −Σ J e·e over pairs of unit vectors, so a positive J favours parallel spins.", "The response is on a k-mesh of 675 points, with 132 empty bands and a smearing of 0.1 eV.", "The Curie–Weiss temperature is much rougher than an ordering temperature, and can have the wrong sign where couplings compete.", "The remaining notes are on the crystal's structure and ground state.", "r²SCAN leaves the 4f electron of trivalent Ce at the Fermi level, which can make an insulator a metal. A partly filled 4f shell has several states in r²SCAN, and a calculation can end in one that is up to 0.1 eV per atom above the lowest."], "caution": "Some of these results are doubtful; see the notes after them.", "values": {"neel_temperature_K": null}, "structure": {"cell": {"a": 3.843, "c": 10.332}, "sites": [["Ce", "2a", 0, 0, 0], ["Ir", "4d", 0, 0.5, 0.25], ["B", "4e", 0, 0, 0.3532], ["C", "2b", 0, 0, 0.5]], "relaxed_in": "r²SCAN", "starting_structure": "a measured one from the Crystallography Open Database"}, "ground_state": {"method": "r²SCAN", "program": "dft", "energy_above_hull_meV_per_atom": 4, "magnetic_order": "antiferromagnetic"}, "notes_on_the_results": {"notes": ["Because of the f moments of Ce, none of the figures below is given as a value.", "In this calculation it is a metal. Its spins are Ce 0.35 μB, with what they induce around them. Spin–orbit coupling is left out, and the functional describes the f moments of Ce badly, so what follows may be far from the truth.", "The chief couplings in meV, each with the first atom's number of such neighbours and how their spins lie: Ce–Ce −0.76 (4 at 3.84 Å, opposed), +0.56 (2 at 5.43 Å, parallel), −0.10 (2 at 5.43 Å, parallel), +0.54 (4 at 5.84 Å, parallel), −0.45 (4 at 5.84 Å, opposed), −0.17 (4 at 7.69 Å, parallel), −0.24 (16 at 7.98 Å, half opposed), +0.40 (4 at 9.65 Å, parallel), +0.27 (4 at 9.65 Å, opposed). They are chosen by strength, number and nearness, and the strongest left out is Ce–Ce +0.70 (2 at 10.87 Å, parallel), +0.51 (2 at 10.87 Å, parallel).", "All of one atom's couplings add up to: Ce +9.68 meV. In such a sum each counts as positive where it favours this order. The model fades them out between 7 and 14 Å, and each sum is of the faded ones, though the chief couplings are given whole. Pairs that the crystal's symmetry relates have different couplings in this order, which no Heisenberg model on a rigid lattice would give. The couplings are therefore averaged, and then add up to: Ce +4.95 meV. In the model, parallel spins lie 4.6 meV per spin above this order, with the structure held.", "Cooled in UppASD, the model ends in a spiral or canted state, 0.61 meV per spin below this order. That gain is 19.8% of the cooled state's energy. In that state the Ce–Ce pairs at 3.84 Å that are opposed in this order have a mean cosine of −0.38, and the Ce–Ce pairs at 7.98 Å that are parallel in this order have a mean cosine of −0.38. That is for the averaged couplings. With those that were calculated, a small turn lowers this order's energy.", "In a classical Monte Carlo (UppASD) the cooled state orders at 18 K, against 24 K in mean field. That state isn't the collinear order that was calculated. Couplings from small turns may not hold so far from the calculated order, so they suggest only that turning some spins would lower it. Moments this small change their size as they turn, which the model leaves out, so the temperatures may be wrong by a factor of two or more. The Curie–Weiss temperature is −17 K.", "The remaining notes are on the crystal's structure and ground state.", "DFT often gives a metal weak moments that the real one lacks, so this one's may not be real."]}, "run_times": {"this_property": ["r²SCAN single point (12 atoms, 96 k-points, spin-polarised, light settings): 25 s on 4 vCPUs (AMD EPYC).", "r²SCAN single point with exchange couplings (12 atoms, 675 k-points, spin-polarised): 20 min on 16 vCPUs (AMD EPYC).", "UppASD, classical Heisenberg Monte Carlo temperature scan with the model's ground state (2 spins and 150 couplings per cell, supercells of some thousands of spins): 68 s on 16 vCPUs (AMD EPYC).", "Together these used 5.7 vCPU-hours."]}}